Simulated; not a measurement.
{"formula": "FeRhGe", "space_group": "P4/nmm", "property": "orbital make-up of the electronic states", "method": {"name": "r²SCAN, with Löwdin's projections of the states", "program": "our DFT code", "known_error": "In our tests on 61 crystals, our DFT code and VASP agreed within 0.05 eV on a centre and 1 point on a share nine times in ten, but another choice of orbitals often changes a share by 10 to 60% of itself, and typically moves a centre by 0.1 eV, or by 0.3 for an early metal's d and 0.7 for a metal's p."}, "notes": ["Our DFT code projects the states on free atoms' orbitals, made orthogonal by Löwdin's method, and our own script averages over energy, so counts and shares are approximate.", "A shell's centre is the mean energy of the middle 80% of its filled states, over all its element's atoms, and its marks are the means around their 10% and 90% points. Its count includes its share of the bonds, so a formally empty shell has one too.", "Energies are from the Fermi level, and states are counted down to −12 eV, or −17 for Ge 4s and Ge 4p. A shell may have gaps between its marks, so its centre is a mean and needn't be a level. Weight in a distant band can pull a mark far out, and the centre too.", "Densities of states are of both spins, and are converged to about 5%, except beside narrow peaks and in dips. Those at the Fermi level are averaged over about 0.1 eV, so beside a steep edge they take in its tail.", "The rest of the states lies in shells that aren't named, such as most elements' outer s, or in no orbital, as between the atoms. Most metals' empty p shells aren't projected on, so their neighbours' counts and shares take in part of that weight.", "The remaining notes are on the crystal's structure and ground state.", "r²SCAN puts the magnetic metals Cr, Fe and Co too low in energy beside many of their compounds, so one that has been made can seem unstable, most of all where that element is among its competing phases.", "r²SCAN can give a metal moments that are too large, or that the real one lacks, and can choose the wrong order."], "structure": {"origin_choice": 2, "cell": {"a": 3.557, "c": 6.442}, "sites": [["Fe", "2a", 0.75, 0.25, 0], ["Rh", "2c", 0.25, 0.25, 0.3465], ["Ge", "2c", 0.25, 0.25, 0.7214]], "relaxed_in": "r²SCAN", "starting_structure": "a calculated one from the Alexandria database"}, "values": {"filled_shells": {"Fe 3d": {"electrons_per_atom": 6.7, "centre_eV": -3.16, "lower_mark_eV": -5.2, "upper_mark_eV": -1.2}, "Rh 4d": {"electrons_per_atom": 8.4, "centre_eV": -2.92, "lower_mark_eV": -5.3, "upper_mark_eV": -1.2}, "Ge 4s": {"electrons_per_atom": 1.4, "centre_eV": -10.02, "lower_mark_eV": -11.3, "upper_mark_eV": -5.1}, "Ge 4p": {"electrons_per_atom": 2.9, "centre_eV": -4.54, "lower_mark_eV": -6.6, "upper_mark_eV": -1.5}}, "states_at_the_fermi_level_per_eV_per_atom": 0.27, "mean_states_per_eV_per_atom_in_ranges_from_the_fermi_level": {"−1.5 to 0 eV": 0.64, "−0.3 to 0 eV": 0.24, "0 to 0.3 eV": 0.29, "0 to 1.5 eV": 0.68}, "shares_at_the_fermi_level_percent": {"Fe 3d": 49, "Rh 4d": 31, "Ge 4p": 13, "Ge 4s": 3, "the rest": 4}, "states_at_the_fermi_level_per_eV_per_atom_of_its_element": {"Fe 3d": 0.4, "Rh 4d": 0.25, "Ge 4s": 0.02, "Ge 4p": 0.11}}, "ground_state": {"method": "r²SCAN", "program": "our DFT code", "energy_above_hull_meV_per_atom": 36, "magnetic_order": "antiferromagnetic"}, "notes_on_the_results": {"notes": ["Within 1.5 eV of the Fermi level the density of states, per eV and atom and averaged over about 0.1 eV, is highest (1.59) at the lower end of that range. Within 1.5 eV of the Fermi level it is lowest (0.20) at −0.30 eV."]}, "run_times": {"this_property": ["Our DFT code, r²SCAN single point with density of states (12 atoms, 300 k-points, 1,620-point k-mesh for the density of states, spin-polarised): 25 s on 16 vCPUs (AMD EPYC)."]}}